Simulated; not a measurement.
{"formula": "NaTlNiCl6", "space_group": "P-31c", "property": "refractive index and optical absorption", "method": {"name": "r²SCAN+U+rVV10 by independent particles, moved to HSE06's gap, without excitons, local fields, phonons or spin–orbit coupling", "program": "dft", "known_error": "We have no test on magnets, and in our tests on 54 other crystals with direct gaps over 1.2 eV, it missed the refractive index measured below the gap by 3% on average."}, "notes": ["In a magnet one shift for all transitions is crude, and those within an ion's own shell, which colour many such crystals, are missing. If p, d or f levels of Tl form a band edge, spin–orbit coupling mixes them, which can brighten a weak or forbidden transition, though not one that parity forbids.", "The onsets share the error of HSE06's gap. In our tests on 44 magnetic insulators of 3d metals, HSE06 missed the measured gap, mostly an edge of absorption, by 0.7 eV on average, and was usually too wide.", "The remaining notes are on the crystal's structure and ground state.", "In our tests on five chlorides and bromides, the gap in r²SCAN with a U was up to 1.5 eV too narrow.", "r²SCAN+U+rVV10 can choose the wrong magnetic order, or give one to a crystal that really has none."], "caution": "The crystal's structure or ground state is in some doubt; see the notes after the results.", "values": {"refractive_index_at_long_wavelengths": 1.9, "electronic_permittivity": 3.62, "refractive_index_at_589_nm": 1.96, "refractive_index_at_589_nm_by_polarisation": {"across c": 1.99, "along c": 1.92}, "birefringence_at_long_wavelengths": 0.057, "birefringence_at_589_nm": 0.068, "abbe_number": 19, "onset_of_direct_absorption_at_1_per_μm_eV": 3.69, "onset_above_band_gap_eV": 0.18, "onset_of_direct_absorption_at_10_per_μm_eV": 3.85, "direct_absorption_at_589_nm_per_μm": 0, "efficiency_of_an_ideal_solar_cell_0.5_μm_thick_by_direct_absorption_percent": 0.7}, "structure": {"cell": {"a": 6.414, "c": 12.013}, "sites": [["Na", "2b", 0, 0, 0], ["Tl", "2c", "1/3", "2/3", 0.25], ["Ni", "2d", "2/3", "1/3", 0.25], ["Cl", "12i", 0.0226, 0.3677, 0.6324]], "relaxed_in": "r²SCAN+U+rVV10 (U = 2.4 eV on Ni)", "starting_structure": "a calculated one from the Alexandria database"}, "ground_state": {"method": "r²SCAN+U+rVV10", "program": "dft", "energy_above_hull_meV_per_atom": 2, "magnetic_order": "ferromagnetic", "kind_of_order_is_decided_in_this_method": false}, "notes_on_the_results": {"notes": ["Every transition is moved up by 0.79 eV, which makes the least direct gap 3.51 eV, as in HSE06. That is also its band gap.", "The transition across r²SCAN+U+rVV10's least direct gap, at Γ, is forbidden or nearly so: its Kane energy 2|p|²/m is under 0.01 eV. The first transition at that point whose mean Kane energy is 1 eV or more lies 0.23 eV higher.", "The polarisations' onsets lie close together: their spread, from where one reaches 1 per μm to where all do, is 0.05 eV.", "Up to 11 eV, the mean ε₂, smoothed by 0.1 eV, has peaks of 4.2 at 5.3 eV, 2.4 at 6.6 eV and 5.1 at 9.2 eV.", "The remaining notes are on the crystal's structure and ground state.", "The magnetic order is undecided, since the lowest states are too close to rank with confidence."]}, "run_times": {"this_property": ["HSE06 single point with band energies (18 atoms, 32 k-points, bands at 3 k-points, spin-polarised): 86 s on 16 vCPUs (Intel Xeon).", "r²SCAN+U+rVV10 single point with independent-particle optics (18 atoms, 108 k-points, 173 bands, k·p interpolation between the k-points, spin-polarised): 59 s on 16 vCPUs (Intel Xeon).", "r²SCAN+U+rVV10 single point with independent-particle optics (18 atoms, 108 k-points, 1 k-point for the optics, 46 empty bands, spin-polarised): 60 s on 16 vCPUs (Intel Xeon).", "Together these used 55 vCPU-minutes."]}}